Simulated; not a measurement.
{"formula": "SrBi2Nb2O9", "space_group": "Cmc2_1", "property": "the gap and the moments in HISS, a hybrid with two range separations", "method": {"name": "a middle-range hybrid, starting from the crystal as relaxed in r²SCAN", "program": "dft", "run_in": "HISS", "in_general": "HISS has exact exchange only at middle range (Lucero et al., 2012). Spin–orbit coupling and zero-point motion are left out. Allowing for those, in our tests it usually beat HSE06 in main-group semiconductors above 1.5 eV (tetrahedral ones mostly within 0.3), copper and silver halides, and wide-gap ionic crystals, though there it stays too narrow. Narrower gaps were too wide, and transition-metal oxides' by up to 3 eV. The DFT code gives the levels and the moments, and our own scripts find the band edges among them.", "caveats": ["Spin–orbit coupling, which is left out, may narrow this gap. In our tests on 266 insulators with bismuth, pooled over methods from PBE and r²SCAN to hybrids and G₀W₀, it took 0.45 eV off the gap in the median, and up to 1.7.", "The authors of HISS fitted its three parameters partly to the band gaps of a small set of solids, and this crystal may have been among them."]}, "notes": ["The DFT code calculated the crystal as relaxed in r²SCAN, with no atom moved, in HISS, which has exact exchange only at middle range, on PBE: at most 36%, where two electrons are 0.8 Å apart, and none where they meet or are far apart."], "structure": {"cell": {"a": 24.981, "b": 5.573, "c": 5.591}, "sites": [["Sr", "4a", 0, 0.25, 0], ["Bi", "8b", 0.1998, 0.2188, 0.078], ["Nb", "8b", 0.0835, 0.2504, 0.4966], ["O", "4a", 0, 0.297, 0.4636], ["O", "8b", 0.0675, 0.0188, 0.7378], ["O", "8b", 0.0847, 0.4754, 0.1987], ["O", "8b", 0.1567, 0.1833, 0.4613], ["O", "8b", 0.2501, 0.479, 0.2829]], "relaxed_in": "r²SCAN", "starting_structure": "a calculated one from the Materials Project"}, "values": {"band_gap_by_HISS_in_eV": 4.18, "excess_of_the_least_direct_gap_over_the_band_gap_by_HISS_in_eV": 0}, "notes_on_the_results": {"notes": ["Band gap (HISS): 4.18 eV, direct, at the zone-boundary point k = (1, 0, 0). Spin–orbit coupling, which is left out, may narrow this gap. In our tests on 266 insulators with bismuth, pooled over methods from PBE and r²SCAN to hybrids and G₀W₀, it took 0.45 eV off the gap in the median, and up to 1.7. r²SCAN's own gap is 2.82 eV, and direct. Here k is in the reciprocal axes of the conventional cell."]}, "run_times": {"this_calculation": ["HISS single point with band energies, 2 runs (28 atoms, 36 k-points): 3.5 min (bands at 1 k-point) and 6.3 min (bands at 3 k-points) on 16 vCPUs."]}}